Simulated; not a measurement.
{"what": "the N 1s and Ga 2p XPS lines at a defect", "defect": "interstitial H", "place": "5.0 Å into the GaN from interface 1, the Ga face, (0001), of GaN under SiO₂", "stack": "SiO₂ on the polar faces of GaN", "model": "The clean cell has 266 atoms and is 11.5 × 11.5 Å in the plane. It repeats 12 Å of GaN and 13 Å of amorphous SiO₂, with no vacuum. In the plane the GaN has r²SCAN's lattice constant (a = 3.184 Å). The film is one small, fully bonded network of about 2.3 g/cm³, which stands in for the glass. Interface 1 has 12 Ga–O bonds to the film. Interface 2 has seven N–Si and four N–Ga bonds to the film, with four Ga atoms in the film beside it. Both faces' bonding was chosen by counting electrons, to fill every bond and to offset the crystal's polarisation. The cell has one threefold Ga atom and three threefold O atoms. The cell is one of 48 networks that were annealed by switching bonds under a model of springs, with six H atoms on chosen sorts of site. The learned potential PET-MAD relaxed the lowest, and r²SCAN chose among eight for a low energy, a clean gap, a small field in the channel and a usual density. The cell was aged until 47 anneals and pushes with PET-MAD proposed nothing that r²SCAN put 0.01 eV lower. r²SCAN then relaxed its atoms and its period. A real interface has many local structures, and this is only one.", "method": "XPS binding energies by ΔSCF in VASP 6.6.1, with plane waves to 420 eV and PAW potentials, in the screened hybrid HSE06, the meta-GGA r²SCAN and the GGA PBEsol, each self-consistent. A binding energy is the total energy with one core electron taken from one atom, less the ground state's, with the atoms held. The valence electrons relax about the hole. The hole is spherical and has no spin, and the other core electrons are frozen, so there are no multiplets, spin–orbit splittings, satellites or widths. The structures were relaxed beforehand in our DFT code's HSE06. The runs have the one k-point (¼, ¼, ¼). The electron leaves the cell, and the hole's periodic images are removed by this study's own solution of Komsa and Pasquarello's model, with the layers' calculated optical permittivities. That leaves a lone hole at its nearest interface, with the thick layer on each side going on for ever, and with any layer of under 8.5 Å between them as it is. No layer has free carriers. The defect has the lowest form that a search found near its site, from starts that were built by rule or proposed by learned potentials. It's named as it was built, and its bonds show what it became. Only a few of the added and near atoms have a hole. Most near ones were picked for a bond to an added atom or for the largest change of their potential in our DFT code, so they aren't typical. Each charge has the spin that a search for lower electronic states found in our DFT code, and keeps it with the hole. Of the charges that stayed at the defect, those given are up to three that HSE06 has lowest as the Fermi level crosses the gap of GaN, with the one at its top, and the neutral one of a bare O vacancy. None under −4 was tried, and those over +4 only for some impurities and added protons. The defect's own images are removed by that model too, with static permittivities, and its cell is lined up with the clean stack at the far atoms. The PAW files are Ga_d, H, N, O and Si_GW. VASP's warning from BRMIX comes once, as a charged cell's run starts from neutral atoms' densities, and is harmless there. Where mixing didn't settle, a run went on by direct minimisation, and any error from FEXCP is that first try's.", "known_errors": "Against measurements, this study's HSE06 values (r²SCAN's at metals) were off on average by 0.32 eV (28.4%) in 55 shifts of atoms at interfaces or defects (with the right sign in 50 of the 51 of 0.3 eV or more), 0.33 eV (12.1%) in 16 shifts between layers (with the right sign in 16 of the 16 of 0.3 eV or more) and 0.42 eV (42% of a typical shift of 1 eV) in 38 lines counted from another element's or from a metal's Fermi level. Our marks are 25% with nine right signs in ten for each of the first two groups, and 0.5 eV for the third. By those, the first misses. Without GeO₂'s values, whose miss led us to change Ge's PAW file, the first group was 0.29 eV (26.6%) off, and the first misses. 49 more measured values have no calculated one. A measured peak's assignment to a bonding is itself often inferred, and some were measured on another shell, as Ga's and Ge's 3d. Of the shifts in the first two groups, Ga's 6 were 0.39 eV (55%) off, too small. As a test of the frozen core, HSE06's shifts between gas molecules were set against all-electron ΔSCF in PySCF: N 1s was, on average over 5 shifts, 0.07 eV (2%) off; Ga 2p was, on average over 2 shifts, 0.08 eV (5%) too large. In r²SCAN, a cell of twice the area moved six shifts in three clean stacks by up to 0.04 eV (4% of a shift of 1 eV), and a 4 × 4 mesh of k-points by up to 0.01. A shift between two layers includes this model's interface dipole. Its error can only be judged from the band offsets, which have the functional's own error too. In our DFT code's HSE06 its barrier for holes from GaN into amorphous SiO₂, at its (0001) face, is 1.16 eV (53%) under the median of 4 laboratories' measurements, which span 1.4 eV. In our DFT code's HSE06 its barrier for holes from GaN into amorphous SiO₂, at its (000-1) face, is 1.60 eV (60%) under the median of 2 laboratories' measurements, which span 1.1 eV. Over this study's defects the size checks average 0.02, 0.03 and 0.07 eV at charges 0, ±1 and ±2 (about 9, 3 and 6% of the initial-state changes), though far-reaching forms have none. At ±3 and ±4, where few have one, the correction for the defect's images averages 0.4 eV (25%). No higher charge has one, so those are the least sure. ", "conventions": "A shift is positive where the binding energy is higher, and counts from a layer's mean line in the clean stack: N 1s and Ga 2p from that of the GaN. A mean line is that of the layer's regular inner atoms, with their mean initial state and the mean screening of up to three of them. A shift's initial-state part is that of the core's Kohn–Sham level in the ground state, and its final-state part is the rest, which comes from how the hole is screened. Each binding energy is calculated as a difference from the same line in a gas, and put on an absolute scale by the measured N 1s at 405.56 eV in NH₃ (as given in Huang, J. Chem. Theory Comput., 20, 7990, 2024). A shift uses no measured value. The valence edge of GaN is its bulk's, at the layer's middle in the clean stack, in each functional's own bands, and a crystal's includes spin–orbit coupling. Its distance from this cell's last filled level is our DFT code's, with r²SCAN's for PBEsol. A measurement from the Fermi level is higher by that level's height over the edge. An IAO charge is an atom's charge in our DFT code's intrinsic atomic orbitals, in HSE06, without the hole. Atoms keep their numbers in the clean stack. A depth counts from the plane that divides two layers, which an interface's own atoms can lie on either side of. Interface 1 is the Ga face, (0001), of GaN under SiO₂. Interface 2 is the N face, (000-1), of GaN under SiO₂. Added atoms follow the last. A change is an atom's binding energy with the defect, less its own in the clean stack. Places in Å count from the defect's centre, with z across the layers. A size check is what a cell of twice the area, relaxed again, would add to a line's initial-state part, going by the potential at that atom in our DFT code's HSE06. The values don't include it.", "mean_lines_of_the_clean_stack": [{"line": "Ga 2p", "layer": "GaN", "inner_atoms": 45, "of_which_a_hole_counts_in_the_mean": 1, "shift_eV": "the zero", "Ga 2p binding energy from the valence edge of GaN, less that of gaseous GaCl₃ from the vacuum, eV": {"HSE06": -11.11, "r²SCAN": -10.52, "PBEsol": -10.16}, "standard_deviation_of_their_initial_state_shifts_in_PBEsol_eV": 0.11, "slope_of_the_layer's_initial_state_shifts_along_z_in_PBEsol_eV_per_nm": -0.02, "part of the line that is screening by the other layers, in the continuum model, eV": 0.05}, {"line": "N 1s", "layer": "GaN", "inner_atoms": 45, "of_which_a_hole_counts_in_the_mean": 1, "shift_eV": "the zero", "N 1s binding energy from the valence edge of GaN, eV": {"HSE06": 395.29, "r²SCAN": 395.77, "PBEsol": 396.26}, "standard_deviation_of_their_initial_state_shifts_in_PBEsol_eV": 0.08, "slope_of_the_layer's_initial_state_shifts_along_z_in_PBEsol_eV_per_nm": -0.02, "part of the line that is screening by the other layers, in the continuum model, eV": 0.05}], "the_same_atoms_in_the_clean_stack": [{"atom": "N95", "place": "4.0 Å into the GaN from interface 1", "bonds_angstrom": {"Ga112": 1.943, "Ga109": 1.944, "Ga80": 1.947, "Ga113": 1.949}, "iao_charge": -0.86, "N 1s shift, eV": {"HSE06": -0.06, "r²SCAN": -0.06, "PBEsol": -0.05}, "parts_of_PBEsol's_shift_eV": {"initial_state": -0.06, "final_state": 0.01}}, {"atom": "Ga86", "place": "5.9 Å into the GaN from interface 1", "bonds_angstrom": {"N68": 1.937, "N70": 1.946, "N73": 1.95, "N101": 1.963}, "iao_charge": 0.85, "Ga 2p shift, eV": {"HSE06": 0.02, "r²SCAN": 0.02, "PBEsol": 0.02}, "parts_of_PBEsol's_shift_eV": {"initial_state": 0.02, "final_state": 0.0}}, {"atom": "Ga80", "place": "5.9 Å into the GaN from interface 1", "bonds_angstrom": {"N68": 1.945, "N95": 1.947, "N67": 1.948, "N64": 1.951}, "iao_charge": 0.86, "Ga 2p shift, eV": {"HSE06": -0.02, "r²SCAN": -0.01, "PBEsol": -0.01}, "parts_of_PBEsol's_shift_eV": {"initial_state": -0.02, "final_state": 0.01}}], "with_the_defect": [{"charge": "+1", "net_spin_moment_mu_B": 0, "Fermi levels at which our DFT code's HSE06 has it lowest of the charges that stayed at the defect, in eV over the valence edge of GaN where that layer comes nearest, in a gap of 3.21 eV": [0.0, 2.85], "place": "4.7 Å into the GaN from interface 1", "new_bonds_angstrom": {"N35–Ga80": 2.29, "N95–H267": 1.01}, "broken_bonds_angstrom": {"Ga80–N95": 2.88}, "atoms_with_a_hole": [{"atom": "N95", "which": "bonded to the added H", "place": "3.7 Å into the GaN from interface 1", "bonds_angstrom": {"H267": 1.009, "Ga112": 1.955, "Ga109": 1.961, "Ga113": 1.967}, "iao_charge": -0.8, "N 1s shift, eV": {"HSE06": 1.2, "r²SCAN": 1.2, "PBEsol": 1.04}, "parts_of_PBEsol's_shift_eV": {"initial_state": 0.69, "final_state": 0.35}, "change_eV": {"HSE06": 1.26, "r²SCAN": 1.26, "PBEsol": 1.09}, "parts_of_PBEsol's_change_eV": {"initial_state": 0.75, "final_state": 0.34}, "size_check_eV": 0.05}, {"atom": "Ga86", "which": "3.0 Å from the defect's centre", "place": "5.9 Å into the GaN from interface 1", "bonds_angstrom": {"N70": 1.944, "N73": 1.95, "N68": 1.952, "N101": 1.965}, "iao_charge": 0.86, "Ga 2p shift, eV": {"HSE06": 0.4, "r²SCAN": 0.38, "PBEsol": 0.36}, "parts_of_PBEsol's_shift_eV": {"initial_state": 0.38, "final_state": -0.02}, "change_eV": {"HSE06": 0.38, "r²SCAN": 0.37, "PBEsol": 0.35}, "parts_of_PBEsol's_change_eV": {"initial_state": 0.35, "final_state": 0.0}, "size_check_eV": 0.06}, {"atom": "Ga80", "which": "2.0 Å from the defect's centre", "place": "5.8 Å into the GaN from interface 2", "bonds_angstrom": {"N64": 1.882, "N67": 1.885, "N68": 1.901, "N35": 2.289}, "iao_charge": 0.88, "Ga 2p shift, eV": {"HSE06": 1.11, "r²SCAN": 1.06, "PBEsol": 1.01}, "parts_of_PBEsol's_shift_eV": {"initial_state": 1.1, "final_state": -0.09}, "change_eV": {"HSE06": 1.12, "r²SCAN": 1.08, "PBEsol": 1.02}, "parts_of_PBEsol's_change_eV": {"initial_state": 1.12, "final_state": -0.1}, "size_check_eV": 0.06}], "near_atoms_angstrom": {"H267": [0.0, 0.0, 0.0], "N95": [-0.18, -0.29, 0.95], "Ga80": [-0.21, -0.39, -1.92], "Ga113": [0.24, 1.52, 1.61], "N68": [0.26, 1.45, -1.87], "Ga112": [1.16, -1.64, 1.42], "Ga109": [-2.02, -0.83, 1.32], "N67": [1.16, -1.68, -1.87], "N101": [1.98, 1.95, 0.81], "N64": [-2.03, -0.89, -1.87], "N98": [-1.05, 2.71, 0.79], "Ga86": [2.01, 1.94, -1.16], "Ga83": [-1.07, 2.71, -1.18], "N100": [2.88, -1.1, 0.7], "Ga85": [2.9, -1.11, -1.22], "N93": [-3.32, 0.46, 0.73], "Ga78": [-3.31, 0.44, -1.21]}, "PBEsol's initial-state changes of the near atoms' lines, with no hole, eV": {"N95 1s": 0.75, "Ga80 2p": 1.12, "Ga113 2p": 0.39, "N68 1s": 0.59, "Ga112 2p": 0.38, "Ga109 2p": 0.39, "N67 1s": 0.52, "N101 1s": 0.32, "N64 1s": 0.51, "N98 1s": 0.32, "Ga86 2p": 0.35, "Ga83 2p": 0.35, "N100 1s": 0.31, "Ga85 2p": 0.32, "N93 1s": 0.32, "Ga78 2p": 0.31}}, {"charge": "−1", "net_spin_moment_mu_B": 0, "Fermi levels at which our DFT code's HSE06 has it lowest of the charges that stayed at the defect, in eV over the valence edge of GaN where that layer comes nearest, in a gap of 3.21 eV": [2.86, 3.21], "place": "5.2 Å into the GaN from interface 1", "new_bonds_angstrom": {"Ga86–H267": 1.82, "Ga88–H267": 1.87, "Ga89–H267": 1.83}, "atoms_with_a_hole": [{"atom": "N95", "which": "5.0 Å from the defect's centre", "place": "4.0 Å into the GaN from interface 1", "bonds_angstrom": {"Ga109": 1.935, "Ga112": 1.938, "Ga80": 1.951, "Ga113": 1.951}, "iao_charge": -0.86, "N 1s shift, eV": {"HSE06": -0.36, "r²SCAN": -0.34, "PBEsol": -0.32}, "parts_of_PBEsol's_shift_eV": {"initial_state": -0.34, "final_state": 0.02}, "change_eV": {"HSE06": -0.3, "r²SCAN": -0.29, "PBEsol": -0.27}, "parts_of_PBEsol's_change_eV": {"initial_state": -0.29, "final_state": 0.02}, "size_check_eV": -0.02}, {"atom": "Ga86", "which": "bonded to the added H", "place": "5.8 Å into the GaN from interface 1", "bonds_angstrom": {"H267": 1.824, "N70": 1.974, "N73": 1.979, "N101": 2.007, "N68": 2.015}, "iao_charge": 0.82, "Ga 2p shift, eV": {"HSE06": -0.69, "r²SCAN": -0.68, "PBEsol": -0.66}, "parts_of_PBEsol's_shift_eV": {"initial_state": -0.63, "final_state": -0.03}, "change_eV": {"HSE06": -0.7, "r²SCAN": -0.7, "PBEsol": -0.67}, "parts_of_PBEsol's_change_eV": {"initial_state": -0.65, "final_state": -0.02}, "size_check_eV": -0.02}, {"atom": "Ga80", "which": "4.9 Å from the defect's centre", "place": "5.9 Å into the GaN from interface 1", "bonds_angstrom": {"N68": 1.94, "N67": 1.95, "N95": 1.951, "N64": 1.965}, "iao_charge": 0.86, "Ga 2p shift, eV": {"HSE06": -0.32, "r²SCAN": -0.31, "PBEsol": -0.29}, "parts_of_PBEsol's_shift_eV": {"initial_state": -0.3, "final_state": 0.01}, "change_eV": {"HSE06": -0.31, "r²SCAN": -0.3, "PBEsol": -0.28}, "parts_of_PBEsol's_change_eV": {"initial_state": -0.28, "final_state": 0.0}, "size_check_eV": -0.02}], "near_atoms_angstrom": {"H267": [0.0, 0.0, 0.0], "Ga86": [-1.64, -0.48, -0.63], "Ga89": [0.42, 1.65, -0.68], "Ga88": [1.25, -1.22, -0.68], "N104": [0.45, 1.83, 1.31], "N103": [1.35, -1.34, 1.29], "N101": [-1.83, -0.52, 1.37], "N70": [-0.46, -1.86, -1.4], "N73": [-1.38, 1.32, -1.42], "N63": [1.86, 0.51, -1.44], "Ga108": [1.8, 0.49, 1.75], "Ga115": [-0.45, -1.79, 1.88], "Ga118": [-1.3, 1.25, 1.95], "Ga87": [-2.65, 2.54, -0.7], "Ga85": [-0.89, -3.59, -0.72], "Ga55": [-0.45, -1.79, -3.31], "Ga81": [3.58, 1.02, -0.76], "Ga80": [-3.95, -2.78, -0.69], "N95": [-3.98, -2.8, 1.26]}, "PBEsol's initial-state changes of the near atoms' lines, with no hole, eV": {"Ga86 2p": -0.65, "Ga89 2p": -0.64, "Ga88 2p": -0.62, "N104 1s": -0.53, "N103 1s": -0.49, "N101 1s": -0.51, "N70 1s": -0.72, "N73 1s": -0.74, "N63 1s": -0.7, "Ga108 2p": -0.33, "Ga115 2p": -0.35, "Ga118 2p": -0.35, "Ga87 2p": -0.4, "Ga85 2p": -0.4, "Ga55 2p": -0.41, "Ga81 2p": -0.39}}], "agreement_of_the_functionals_on_the_changes": {"margin": 0.1, "all methods": {"on_each_atom's_sign": {"agree": 6, "disagree": 0}, "on_each_pair's_order": {"agree": 13, "disagree": 0, "too_close_to_tell": 2}}, "r²SCAN against HSE06": {"on_each_atom's_sign": {"agree": 6, "disagree": 0}, "on_each_pair's_order": {"agree": 14, "disagree": 0, "too_close_to_tell": 1}, "mean_difference": -0.005, "mean_absolute_difference_as_percent_of_the_mean_size": 1.7, "mean_absolute_difference_in_changes_between_atoms_as_percent_of_their_mean_size": 2.1}, "PBEsol against HSE06": {"on_each_atom's_sign": {"agree": 6, "disagree": 0}, "on_each_pair's_order": {"agree": 13, "disagree": 0, "too_close_to_tell": 2}, "mean_difference": -0.035, "mean_absolute_difference_as_percent_of_the_mean_size": 9.6, "mean_absolute_difference_in_changes_between_atoms_as_percent_of_their_mean_size": 9.8}}, "median minutes for one hole on 32 CPUs, with each functional starting from the last one's orbitals": {"PBEsol": 5.6, "r²SCAN": 5.4, "HSE06": 50.9}, "run_times": ["single points of the ground state in VASP, in PBEsol, then r²SCAN, then HSE06, 3 runs (266 to 267 atoms): 3,546 to 4,835 s each on 32 vCPUs (AMD EPYC, Intel Xeon).", "single points with a core hole in VASP, in PBEsol, then r²SCAN, then HSE06, 11 runs (266 to 267 atoms): 2,924 to 4,838 s each on 32 vCPUs (AMD EPYC, Intel Xeon)."]}